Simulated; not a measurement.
{"material": "amorphous InGaZnO₄", "defect": "As in place of In", "method": "These results are calculated by density functional theory, in the hybrid HSE06 unless a key names another functional. The film is modelled by 6 periodic cells, with no surface, which were chosen from 8 for a low energy and a wide gap. First the learned potential PET-MAD-S 1.6 quenched them from the melt at about 60 K/ps, with springs to keep hot anions from pairing. r²SCAN then aged each by keeping whichever of over 100 local disturbances lowered it, and r²SCAN+rVV10 relaxed it to zero stress. Plain r²SCAN then relaxed its atoms once more. Each site is a random In atom of a cell. The film only relaxes about the defect, and isn't melted or annealed with it, so an impurity that was there during growth may be bonded otherwise. Our plane-wave PAW DFT code relaxed each charge at fixed volume and spin, first in r²SCAN (500 eV) from distorted starts and from the neighbouring charges' structures, and then in HSE06 (450 eV) from the best of those, at the k-point (¼, ¼, ¼), with Γ too for the band edges. Spin–orbit coupling and zero-point motion are left out. Charged cells have Kumagai and Oba's correction, and vertical levels that of Gake et al., both in our own code, with the film's dielectric constants from perturbation theory in r²SCAN, at Γ in one to three of its cells.", "known_error": "In our tests, mostly on vacancies, H and main-group guests in oxides and nitrides, a site's thermodynamic level in HSE06 moved by 0.05 eV in VASP at the same structures (root mean square), by 0.2 in a cell four times as large, and by 0.2 with 60% more starts, which moved a mean of six sites by 0.1. Most hardly moved, and a few by 1 eV or more. Those starts moved HSE06's vertical levels by 0.4 eV, and formation energies in both HSE06 and r²SCAN by 0.2, apart from two sites in Si₃N₄. Where we compared them, HSE06's gaps of such cells lay from about 1.5 eV under measured ones (SiO₂ and AlN) to about 1 over (Nb₂O₅), so whether a level near an edge is in a real film's gap isn't settled.", "check_against_measurements": "In HSE06, eleven vertical levels in amorphous oxides were 0.9 eV from measured absorption, photoemission and detrapping energies (root mean square), which misses our bar of 0.6, though an absorption also has the attraction that these leave out. The error in a change was 1.2 eV, against 2.1 for predicting none. HSE06's thermodynamic levels in two silicate glasses failed against redox potentials in melts: under 80% of pairs were in order, and changes were worse than predicting none. A melt compensates each charge and these cells don't, and the errors follow the defect's charge, by about 1 eV for each unit.", "definitions": "A level is the Fermi level at which two relaxed charges are equal in energy, whatever barrier lies between them. A vertical level keeps the atoms of its first charge, and has no attraction between electron and hole. Each method's edges are its own highest filled and lowest empty levels of the same cell with nothing added. They can be tail states, and they and the film's own traps can lie on the miscoordinated atoms that a fast quench leaves. U is the level at which a charge gains an electron less that at which it loses one. It is given only at sites where every carrier is on or beside the defect, and the spin on the As changes in both steps with no bond between anions made or broken, so its mean needn't be the difference of the mean levels. A carrier counts as spread if under about half of it lies in a sphere of 15 atoms' volume. So small a cell can't hold a shallow, hydrogen-like state. A state with no unpaired electron is spin-restricted. Each method has its own state of each charge, which is the lowest that it found, except that one with a spread carrier has to be 0.7 eV lower to count, and one with a carrier trapped elsewhere 0.5 eV. Charges that weren't tried can be lower, as the film itself can trap further carriers. A bond is any contact within 0.45 Å of the covalent radii's sum that no third atom bridges at over 80°. Formation energies have the Fermi level at the method's own valence edge, and exchange atoms with black As and tetragonal In. They leave out what the glass itself gained, where undoing the defect shows a gain. If the As held all the change, its formal valence would be the charge plus 3. An atom's spin or share is that in its Voronoi cell.", "charges_tried": ["+2", "+1", "0", "−1"], "site": "1 of 6", "place_angstrom": [5.66, 10.84, 2.97], "bonds_of_the_In_that_was_there_in_r2scan": "O at 2.07, O at 2.07, O at 2.22, O at 2.22, O at 2.26, O at 2.30 Å", "the_host_cells_atoms_by_number_of_bonds_in_r2scan": {"Ga": {"4": 6, "5": 8, "6": 1}, "In": {"5": 6, "6": 9}, "O": {"2": 1, "3": 20, "4": 38, "5": 1}, "Zn": {"4": 11, "5": 3, "6": 1}}, "structure_before_relaxing_made_from_the_r2scan_host": {"lattice_angstrom": [[10.942, -0.154, -0.306], [-0.154, 10.827, 0.158], [-0.302, 0.157, 10.75]], "positions_angstrom": {"Ga1": [3.92, 10.62, 8.98], "Ga2": [4.67, 2.75, 1.48], "Ga3": [8.18, 0.43, 5.32], "Ga4": [5.01, 9.77, 6.33], "Ga5": [0.41, 10.18, 9.8], "Ga6": [4.98, 7.7, 8.51], "Ga7": [7.88, 6.59, 10.1], "Ga8": [2.89, 10.76, 1.01], "Ga9": [5.82, 5.01, 3.67], "Ga10": [0.45, 5.38, 10.34], "Ga11": [8.26, 3.6, 6.56], "Ga12": [8.92, 6.56, 2.73], "Ga13": [6.26, 7.88, 3.9], "Ga14": [7.44, 6.81, 6.64], "Ga15": [8.37, 9.06, 1.46], "In16": [-0.2, 1.94, 5.29], "In17": [5.55, 2.37, 5.08], "In18": [5.35, 5.43, 0.11], "In19": [1.69, 7.91, 7.05], "In20": [1.86, 0.28, 6.72], "In21": [2.35, 1.67, 3.27], "In22": [3.07, 6.03, 2.58], "In23": [0.12, 4.09, 2.6], "In24": [2.75, 7.51, -0.29], "In25": [2.45, 4.02, 5.53], "In26": [0.57, 8.9, 2.4], "In27": [7.82, 9.44, 8.82], "In28": [8.68, 3.73, 10.2], "In29": [10.15, 1.23, 0.97], "O30": [9.84, 9.07, 9.24], "O31": [10.08, 5.34, 3.38], "O32": [4.79, 6.64, 4.02], "O33": [7.09, 9.92, 10.76], "O34": [3.82, 6.34, 9.24], "O35": [3.52, 3.52, 7.54], "O36": [9.29, 3.31, 8.1], "O37": [1.39, 9.42, 11.23], "O38": [9.79, 8.13, 3.26], "O39": [4.58, 4.26, 5.17], "O40": [9.6, 5.67, 9.81], "O41": [1.33, 4.12, 9.21], "O42": [6.87, 3.57, 4.03], "O43": [8.33, 0.29, 7.45], "O44": [0.33, 1.56, 7.42], "O45": [2.93, 1.9, 1.26], "O46": [1.66, 6.07, 0.93], "O47": [4.3, 7.04, 1.15], "O48": [4.81, 9.42, 4.46], "O49": [6.53, 3.07, 7.01], "O50": [3.78, 11.0, 7.17], "O51": [2.11, 4.25, 3.4], "O52": [8.77, 2.26, 5.42], "O53": [2.21, -0.34, 2.62], "O54": [9.93, 10.03, 1.48], "O55": [2.04, 1.89, 5.3], "O56": [8.43, 5.36, 6.09], "O57": [6.29, 0.52, 5.81], "O58": [7.02, 4.96, 10.36], "O59": [2.82, 0.84, 9.75], "O60": [5.72, 6.28, 7.21], "O61": [6.14, 7.41, 10.08], "O62": [4.22, 3.69, 10.53], "O63": [6.76, 8.94, 2.45], "O64": [2.45, 5.96, 6.43], "O65": [1.06, 6.87, 9.0], "O66": [7.18, 8.17, 5.47], "O67": [4.83, 4.52, 2.15], "O68": [5.95, 9.24, 7.88], "O69": [6.26, 1.79, 1.43], "O70": [7.18, 6.3, 3.23], "O71": [4.48, 1.68, 3.42], "O72": [1.47, 9.47, 5.53], "O73": [0.13, 1.08, 10.25], "O74": [8.47, 7.42, 11.72], "O75": [7.66, 0.65, 3.5], "O76": [-0.36, 7.47, 6.56], "O77": [9.75, 10.63, 5.23], "O78": [3.97, 8.96, 9.68], "O79": [1.44, 9.65, 8.36], "O80": [11.18, 1.84, 2.84], "O81": [5.44, 1.08, 9.13], "O82": [4.58, 10.18, 1.33], "O83": [0.31, 4.06, 5.92], "O84": [2.0, 7.68, 3.3], "O85": [8.15, 7.33, 8.29], "O86": [9.11, 3.06, 1.6], "O87": [3.84, 8.24, 6.88], "O88": [8.72, 1.49, -0.64], "O89": [0.32, 3.55, 0.58], "Zn90": [0.23, 3.51, 7.78], "Zn91": [1.79, 2.4, -0.31], "Zn92": [9.68, 1.3, 8.42], "Zn93": [5.19, 4.44, 7.19], "Zn94": [7.72, 2.47, 2.73], "Zn95": [6.65, 0.99, 10.67], "Zn96": [2.66, 5.19, 8.29], "Zn97": [6.65, 1.21, 7.69], "Zn98": [10.31, 8.85, 5.02], "Zn99": [5.57, 8.6, 0.63], "Zn100": [10.29, 5.62, 5.32], "Zn101": [4.0, 2.49, 9.1], "Zn102": [2.89, 9.17, 4.14], "Zn103": [4.2, 6.64, 5.83], "Zn104": [10.15, 7.34, 8.29], "As105": [5.66, 10.84, 2.97]}}, "gap_in_hse06_ev": 2.77, "gap_in_r2scan_ev": 1.57, "levels": [{"charges": "+2/+1", "above_valence_edge_in_hse06_ev": 2.88, "below_conduction_edge_in_hse06_ev": -0.11, "above_valence_edge_in_r2scan_ev": 1.78, "notes_on_hse06": ["Here it lies above the conduction edge, so charge +1 is at best metastable."]}, {"charges": "+1/0", "above_valence_edge_in_hse06_ev": 1.58, "below_conduction_edge_in_hse06_ev": 1.19, "above_valence_edge_in_r2scan_ev": 0.65}, {"charges": "0/−1", "above_valence_edge_in_hse06_ev": null, "below_conduction_edge_in_hse06_ev": null, "notes_on_hse06": ["Here there is no value, as a carrier is spread over the cell at charge −1."]}, {"charges": "+2/0", "above_valence_edge_in_hse06_ev": 2.23, "below_conduction_edge_in_hse06_ev": 0.54, "above_valence_edge_in_r2scan_ev": 1.22}], "vertical_levels": [{"from_charge": "+1", "to_charge": "+2", "above_valence_edge_in_hse06_ev": 0.95, "below_conduction_edge_in_hse06_ev": 1.82}, {"from_charge": "+1", "to_charge": "0", "above_valence_edge_in_hse06_ev": 3.16, "below_conduction_edge_in_hse06_ev": -0.39, "notes_on_hse06": ["Here it lies within the conduction band."]}, {"from_charge": "0", "to_charge": "+1", "above_valence_edge_in_hse06_ev": 0.31, "below_conduction_edge_in_hse06_ev": 2.46}], "u_by_charge_in_hse06_ev": {"+1": -1.3}, "states_in_hse06": [{"charge": "+2", "unpaired_electrons": 0, "lowest_of_the_charges_tried_at_fermi_levels": "below 2.23 eV", "formation_energy_in_r2scan_ev": -0.41, "correction_included_in_hse06_ev": 0.45, "bonds_of_the_added_As": "O at 1.67, O at 1.72, O at 1.75, O at 1.77 Å", "unpaired_electrons_tried_in_either_method": [0], "starts": {"HSE06": 1, "r²SCAN": 13}, "largest_force_ev_per_angstrom": 0.021, "relaxed_positions_of_atoms_that_moved_over_0.15_angstrom": {"Ga2": [4.62, 2.9, 1.21], "Ga3": [8.24, 0.34, 5.65], "Ga13": [6.37, 7.72, 3.85], "O39": [4.59, 4.13, 5.09], "O48": [4.79, 9.56, 4.35], "O59": [2.89, 0.87, 9.9], "O62": [4.05, 3.86, 10.34], "O69": [6.13, 1.94, 1.24], "O71": [4.53, 1.26, 3.59], "O75": [7.08, 0.49, 3.27], "O77": [9.62, 10.6, 5.07], "O78": [4.06, 9.03, 9.81], "O79": [1.62, 9.72, 8.4], "O82": [4.65, 10.3, 1.69], "Zn94": [7.52, 2.48, 2.49], "As105": [5.37, 10.76, 3.18]}}, {"charge": "+1", "unpaired_electrons": 1, "carriers": "on or beside the defect", "formation_energy_in_r2scan_ev": 1.37, "correction_included_in_hse06_ev": 0.12, "bonds_of_the_added_As": "O at 1.82, O at 1.84, O at 1.87, O at 1.89 Å", "atoms_with_most_spin": [{"atom": "As105", "spin": 0.3}, {"atom": "O75", "spin": 0.19, "from_the_added_atom_angstrom": 1.8, "bonds": "As at 1.84, Zn at 2.00, Ga at 2.07 Å"}, {"atom": "O82", "spin": 0.18, "from_the_added_atom_angstrom": 1.9, "bonds": "Ga at 1.85, As at 1.89, Zn at 2.12 Å"}], "unpaired_electrons_tried_in_either_method": [1], "starts": {"HSE06": 1, "r²SCAN": 19}, "largest_force_ev_per_angstrom": 0.019, "relaxed_positions_of_atoms_that_moved_over_0.15_angstrom": {"Ga2": [4.64, 2.82, 1.34], "In26": [0.56, 8.95, 2.54], "O48": [4.9, 9.28, 4.59], "O66": [7.5, 8.09, 5.37], "O69": [6.12, 1.63, 1.5], "O71": [4.56, 1.36, 3.52], "O72": [1.63, 9.54, 5.52], "O75": [7.36, 0.73, 3.51], "O77": [9.55, 10.57, 5.13], "O82": [4.61, 10.26, 1.51], "Zn94": [7.82, 2.57, 2.86], "Zn98": [9.55, 8.65, 5.07], "As105": [5.62, 11.09, 2.88]}}, {"charge": "0", "unpaired_electrons": 0, "carriers": "on or beside the defect", "lowest_of_the_charges_tried_at_fermi_levels": "above 2.23 eV", "formation_energy_in_r2scan_ev": 2.03, "bonds_of_the_added_As": "O at 1.79, O at 1.86, O at 1.91 Å", "unpaired_electrons_tried_in_either_method": [0, 2], "starts": {"HSE06": 1, "r²SCAN": 32}, "largest_force_ev_per_angstrom": 0.035, "relaxed_positions_of_atoms_that_moved_over_0.15_angstrom": {"Ga1": [4.14, 10.63, 8.97], "Ga2": [4.59, 2.86, 1.27], "Ga3": [8.28, 0.39, 5.8], "Ga4": [5.17, 9.67, 6.29], "Ga9": [5.79, 4.8, 3.68], "Ga13": [6.21, 7.68, 3.87], "Ga15": [8.38, 9.33, 1.78], "In17": [5.55, 2.14, 5.2], "In20": [2.01, 0.32, 6.75], "In26": [0.54, 8.75, 2.23], "In27": [7.81, 9.41, 8.99], "In29": [10.03, 1.07, 1.1], "O30": [9.88, 9.17, 9.03], "O32": [4.73, 6.49, 4.04], "O38": [9.6, 8.26, 3.23], "O39": [4.6, 4.04, 5.15], "O42": [6.79, 3.27, 3.97], "O43": [8.32, 0.33, 7.66], "O48": [4.65, 9.4, 4.38], "O50": [3.95, 11.03, 7.14], "O53": [2.07, -0.34, 2.55], "O54": [10.09, 9.81, 1.11], "O57": [6.48, 0.28, 5.53], "O62": [4.09, 3.83, 10.39], "O63": [6.71, 8.72, 2.48], "O66": [6.8, 8.11, 5.56], "O69": [6.05, 1.86, 1.47], "O70": [7.18, 6.11, 3.37], "O71": [4.36, 1.18, 3.71], "O75": [8.31, 0.41, 2.09], "O78": [4.08, 9.02, 9.8], "O81": [5.5, 1.14, 9.31], "O82": [4.5, 10.17, 1.71], "O88": [8.61, 1.57, -0.7], "O89": [0.34, 3.71, 0.61], "Zn91": [1.71, 2.5, -0.21], "Zn92": [9.82, 1.3, 8.49], "Zn94": [7.65, 2.3, 2.57], "Zn95": [6.7, 0.87, 11.03], "Zn97": [7.06, 1.65, 8.38], "Zn102": [2.73, 9.22, 4.11], "As105": [5.36, 10.72, 3.18]}}, {"charge": "−1", "unpaired_electrons": 1, "carriers": "some spread over the cell", "bonds_of_the_added_As": "O at 1.79, O at 1.85, O at 1.91 Å", "atoms_with_most_spin": [{"atom": "In25", "spin": 0.03, "from_the_added_atom_angstrom": 5.7, "bonds": "O at 2.14, O at 2.15, O at 2.19, O at 2.19, O at 2.20, O at 2.37 Å"}], "unpaired_electrons_tried_in_either_method": [1], "starts": {"HSE06": 2, "r²SCAN": 31}, "largest_force_ev_per_angstrom": 0.036, "relaxed_positions_of_atoms_that_moved_over_0.15_angstrom": {"Ga1": [4.17, 10.62, 8.96], "Ga2": [4.6, 2.86, 1.28], "Ga3": [8.28, 0.39, 5.8], "Ga4": [5.2, 9.65, 6.28], "Ga9": [5.79, 4.79, 3.7], "Ga13": [6.19, 7.68, 3.87], "Ga15": [8.39, 9.33, 1.8], "In17": [5.53, 2.13, 5.22], "In20": [2.03, 0.32, 6.76], "In26": [0.54, 8.74, 2.22], "In27": [7.82, 9.41, 9.0], "In29": [10.04, 1.06, 1.1], "O30": [9.89, 9.17, 9.03], "O32": [4.72, 6.49, 4.04], "O38": [9.58, 8.26, 3.23], "O39": [4.6, 4.05, 5.17], "O42": [6.78, 3.25, 3.98], "O43": [8.32, 0.33, 7.66], "O46": [1.64, 6.23, 0.91], "O48": [4.65, 9.4, 4.37], "O50": [3.97, 11.02, 7.13], "O53": [2.07, -0.34, 2.55], "O54": [10.09, 9.8, 1.11], "O57": [6.49, 0.27, 5.52], "O59": [2.96, 0.78, 9.79], "O62": [4.1, 3.82, 10.39], "O63": [6.71, 8.71, 2.47], "O66": [6.78, 8.12, 5.57], "O69": [6.05, 1.86, 1.48], "O70": [7.17, 6.11, 3.39], "O71": [4.36, 1.17, 3.71], "O75": [8.32, 0.41, 2.1], "O78": [4.09, 9.02, 9.8], "O81": [5.51, 1.14, 9.32], "O82": [4.5, 10.17, 1.71], "O89": [0.32, 3.72, 0.62], "Zn91": [1.7, 2.51, -0.2], "Zn92": [9.83, 1.3, 8.49], "Zn94": [7.65, 2.29, 2.59], "Zn95": [6.7, 0.87, 11.04], "Zn97": [7.07, 1.66, 8.4], "Zn102": [2.72, 9.23, 4.11], "As105": [5.36, 10.72, 3.18]}}]}